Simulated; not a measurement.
{"what": "The least recoil energy that knocks F off a surface, as in sputtering and in the ion step of plasma atomic layer etching", "surface": "bare W(110), then modified (added F: 18 in the cell, or 21.2 per nm²)", "kick": "It's given to the F atom, along the outward normal.", "series": "Other records change the material, its ending, the modifier, its coverage, the kicked atoms or the angle.", "method": "Born–Oppenheimer molecular dynamics in plane-wave PAW DFT, with r²SCAN in VASP, a cutoff of 400 eV and no dipole correction. It has a shifted 2×2 mesh, Gaussian smearing of 0.2 eV, whose free energy it follows, and the PAW files F and W.", "search": "The kicked atoms are given one common velocity, and the rest start still, at 0 K. Velocity Verlet moves them on VASP's forces, with no thermostat and a time step that keeps each move under about 0.1 Å. As bonds stretch, the electrons are solved again from spin-polarised starts, and a lower state is taken. A trial near the threshold then goes back to about where that state became the lower. The energy that it still gains is added to the outward motion of the kicked atoms and their ligands. A trial ends once the leading atom has turned back, or has come clear, with whatever it carries, by 2.5 Å more than the covalent radii's sum and at least 4 Å, or by 0.8 Å less once it's over the whole slab and pulled by under 0.2 eV/Å. One that does neither in 1.6 ps or 700 steps, or that nears the slab's next image, counts as not leaving. One that is clear counts as leaving if it has energy to spare. That is its kinetic energy along the normal, less the binding that remains and the numerical drift of the total energy, of which a hot molecule, or one with atoms that weren't kicked, is charged only its rise's share. The binding comes from the slab and the fragment calculated apart, each neutral and as it stands. Kicks are tried until one that takes it off and one that doesn't lie within 6%. That assumes that a stronger kick never does less, which can fail where the atom runs into others or can take them with it. Where that seemed likely, a weaker kick was tried too.", "limits": "This is one site and one direction, and counts only the first flight. What leaves is taken to be neutral, and the electrons stay in their lowest state that was found. Their total spin is free to change, which a real flight may be too quick for, and would then cost more. There are no vibrations, which would spread the threshold, and no spin–orbit coupling, which would lower it for a heavy open-shell atom. It isn't the ion energy at which sputtering begins, since an ion passes on only part of its energy, and that has to be turned outwards.", "check_against_measurements": "Three thresholds in r²SCAN were checked against electron-beam damage. A threshold's largest part is the energy to free an atom, which was checked by 24 elements' cohesive energies, without zero-point or spin–orbit terms. In r²SCAN those are a mean of 0.36 eV (6%) off, and the differences between elements 0.51 eV (25%), of which 94% have the right sign. The three thresholds meet the marks that were set beforehand, but those differences miss theirs, of 20%, so a comparison between elemental solids is rough. Its bonds to other elements weren't checked.", "slab": "W₆₀F₁₈, over 85 Å². The slab was cut from the bulk crystal, with 5 atomic layers. The lowest 2 are held at the bulk's places. The modified layer is the lowest, in r²SCAN+rVV10 in our DFT code, of those that learned potentials proposed after 19,731 trial structures. A plasma leaves a layer that is less ordered, and often thicker. Its lattice is r²SCAN+rVV10's, from our DFT code. Its free atoms were relaxed in r²SCAN in VASP, to a largest force of 0.02 eV/Å.", "threshold_in_r²SCAN": {"eV": 6.58, "between_eV": [6.426, 6.779], "found": "where the spare energy vanishes, by interpolation", "the_F_leaves_just_above_it_as": "F", "ratio_to_the_frozen_removal_energy": 1.03}, "the_kicked_atoms": {"about": "In r²SCAN, before the kick. Bonds are judged by distance, up to 1.25 times the covalent radii's sum, but none is counted between a compound's cations, and only one for an H on a non-metal. Bader's charges scatter by about 0.1 e between like atoms.", "kicked_mass_Da": 19.0, "depth_of_the_F_under_the_highest_atom_Å": 0.0, "bonds_to_the_rest_Å": {"F–W": [1.84]}, "Bader_charges_e": {"the_kicked_F": -0.58, "mean_of_the_atoms_that_hold_it": {"W": 3.02}}}, "frozen_removal_energy": {"about": "The energy to take the kicked atoms far away with every atom frozen, theirs and the slab's, as single points on the r²SCAN structure. The slab and the free atoms are each neutral, and each the lowest that a few starting spins led to. The other methods start from r²SCAN's electronic states, and only rVV10 has long-range dispersion. Nothing relaxes, so it's more than a desorption energy.", "eV": {"r²SCAN": 6.38, "r²SCAN+rVV10": 6.46, "PBEsol": 6.87, "RPBE": 6.17}, "the_methods": "agree that it costs energy", "spread_eV": 0.71, "spread_%_of_r²SCAN's": 11.0, "moments_in_r²SCAN_μB": {"free F": 1, "the slab that is left": 1.29}, "note": "The slab that is left has 1.3 μB in PBEsol and 1.3 μB in RPBE."}, "trials_in_r²SCAN": [{"kick_eV": 5.462, "outcome": "the F turned back", "after_fs": 79, "steps_calculated": 31, "highest_rise_Å": 1.7, "gained_by_changes_of_spin_state_eV": 0.03, "drift_of_the_total_energy_%_of_the_kick": 0.3}, {"kick_eV": 6.426, "outcome": "F comes clear, but would fall back", "after_fs": 63, "steps_calculated": 31, "highest_rise_Å": 2.5, "kinetic_energy_along_the_normal_eV": 0.53, "binding_that_remains_eV": 0.7, "spare_eV": -0.18, "gained_by_changes_of_spin_state_eV": 0.06, "drift_of_the_total_energy_%_of_the_kick": 0.2}, {"kick_eV": 6.779, "outcome": "F leaves", "after_fs": 70, "steps_calculated": 35, "highest_rise_Å": 2.9, "kinetic_energy_along_the_normal_eV": 0.71, "binding_that_remains_eV": 0.59, "spare_eV": 0.22, "gained_by_changes_of_spin_state_eV": 0.04, "drift_of_the_total_energy_%_of_the_kick": -1.4}, {"kick_eV": 9.238, "outcome": "F leaves", "after_fs": 43, "steps_calculated": 33, "highest_rise_Å": 2.94, "kinetic_energy_along_the_normal_eV": 3.21, "binding_that_remains_eV": 0.59, "spare_eV": 2.73, "gained_by_changes_of_spin_state_eV": 0.03, "drift_of_the_total_energy_%_of_the_kick": -1.1}], "the_slowest_flight_that_left": {"about": "In r²SCAN, after the kick of 6.779 eV. The rise, the kinetic energy and the pull are along the normal, for the centre of mass of the kicked atoms with any ligands that hung on them, less any that have broken away. Their moment is that within the PAW spheres, which hold only part of it.", "columns": ["fs", "rise_Å", "kinetic_energy_eV", "the_cell's_potential_energy_eV", "pull_back_eV_per_Å", "moment_μB"], "rows": [[6.86, 0.53, 4.81, 1.95, 4.73, 0.0], [15.55, 1.06, 2.73, 3.98, 3.19, 0.11], [27.18, 1.58, 1.53, 5.1, 1.48, 0.38], [39.39, 2.02, 1.09, 5.44, 0.73, 0.49], [56.79, 2.55, 0.79, 5.45, 0.33, 0.56]], "hardest_pull_eV_per_Å": 4.84, "at_a_rise_of_Å": 0.44, "as_F_comes_clear": {"angle_from_the_normal_deg": 8, "kinetic_energy_of_its_sideways_motion_eV": 0.01, "kinetic_energy_of_the_slab_eV": 0.57, "largest_move_of_an_atom_of_the_slab_Å": 0.45}}, "least_energy_of_a_particle_that_could_give_the_kick": {"about": "By the kinematics of one elastic head-on collision, from the r²SCAN threshold. They hold only for one direct hit from behind the atom, as by an electron that has crossed a thin foil, and aren't thresholds for a plasma's ions.", "an_ion_eV": {"He": 11.5, "Ne": 6.59, "Ar": 7.54, "Kr": 10.9, "Xe": 14.9}, "an_electron_keV": 54.1}, "tests_of_the_method": {"The frozen removal energy in r²SCAN on a shifted 4×4 mesh": {"eV": 6.4, "difference_eV": 0.02, "difference_%": 0.3}}, "structure": {"about": "In Å, with atoms counted from 0.", "cell": [[10.485, 0.0, 0.0], [-3.813, 8.088, 0.0], [0.0, 0.0, 28.7]], "symbols": ["W", "W", "W", "W", "W", "W", "W", "W", "W", "W", "W", "W", "W", "W", "W", "W", "W", "W", "W", "W", "W", "W", "W", "W", "W", "W", "W", "W", "W", "W", "W", "W", "W", "W", "W", "W", "W", "W", "W", "W", "W", "W", "W", "W", "W", "W", "W", "W", "W", "W", "W", "W", "W", "W", "W", "W", "W", "W", "W", "W", "F", "F", "F", "F", "F", "F", "F", "F", "F", "F", "F", "F", "F", "F", "F", "F", "F", "F"], "positions": [[-0.477, 4.718, 2.0], [0.0, 7.414, 2.0], [1.43, 0.674, 2.0], [1.906, 3.37, 2.0], [2.383, 6.066, 2.0], [4.289, 2.022, 2.0], [4.766, 4.718, 2.0], [5.242, 7.414, 2.0], [6.672, 0.674, 2.0], [7.149, 3.37, 2.0], [-2.86, 6.066, 2.0], [-0.953, 2.022, 2.0], [0.953, 5.392, 4.235], [5.242, 0.0, 4.235], [2.86, 1.348, 4.235], [3.336, 4.044, 4.235], [3.813, 6.74, 4.235], [5.719, 2.696, 4.235], [6.196, 5.392, 4.235], [0.0, 0.0, 4.235], [8.102, 1.348, 4.235], [-1.906, 4.044, 4.235], [-1.43, 6.74, 4.235], [0.477, 2.696, 4.235], [2.384, 6.06, 6.473], [6.68, 0.673, 6.478], [4.296, 2.028, 6.467], [4.761, 4.712, 6.461], [3.797, 6.725, 8.697], [8.063, 1.356, 8.715], [5.719, 2.701, 8.703], [6.208, 5.402, 8.67], [5.232, 7.418, 10.837], [-0.642, 4.617, 14.916], [7.234, 3.552, 10.842], [-3.022, 6.043, 10.999], [7.148, 3.373, 6.448], [11.44, -2.011, 6.476], [9.055, -0.673, 6.466], [9.529, 2.019, 6.474], [8.569, 4.046, 8.648], [12.87, -1.354, 8.747], [10.462, 0.02, 8.742], [10.952, 2.715, 8.69], [9.96, 4.677, 10.755], [3.929, -0.553, 11.02], [11.973, 0.719, 10.699], [1.875, 3.304, 10.866], [8.102, 8.754, 6.467], [12.388, 3.366, 6.48], [10.009, 4.729, 6.446], [10.49, 7.418, 6.477], [9.55, 9.428, 8.698], [13.829, 4.073, 8.717], [11.424, 5.407, 8.712], [11.903, 8.07, 8.697], [10.937, 10.171, 10.915], [4.749, 4.77, 10.808], [12.655, 5.977, 11.011], [2.877, 8.74, 10.799], [13.027, 10.211, 12.211], [0.611, 5.943, 15.172], [12.538, 4.5, 12.515], [-1.691, 7.327, 12.216], [-0.793, 4.344, 16.725], [-1.984, 5.884, 14.947], [1.053, 2.005, 12.27], [-1.857, 3.277, 14.569], [4.397, 3.52, 12.43], [-0.5, 4.934, 12.998], [0.724, 3.385, 14.773], [3.929, 0.923, 12.557], [5.064, -1.233, 12.643], [4.358, 8.621, 12.228], [6.411, 7.085, 12.49], [-3.102, 4.726, 12.613], [9.05, 3.027, 11.712], [3.969, 6.074, 12.271]], "held_atoms": [0, 1, 2, 3, 4, 5, 6, 7, 8, 9, 10, 11, 12, 13, 14, 15, 16, 17, 18, 19, 20, 21, 22, 23], "kicked_atoms": [64], "direction_of_the_kick": [0, 0, 1], "moves_of_over_0.2_Å_by_the_end_of_the_trial_at_6.779_eV": {"F 61": [0.05, -0.12, 0.34], "F 64": [0.12, 0.21, 2.9], "F 65": [-0.1, -0.14, 0.29], "F 67": [-0.09, 0.04, 0.44], "F 70": [0.02, 0.01, 0.33]}}, "run_times": ["r²SCAN relaxation in VASP (78 atoms): 3,825 s on 32 vCPUs (AMD EPYC).", "single point in VASP (r²SCAN), 7 runs (77 to 78 atoms): 318 to 9,084 s each on 32 vCPUs (AMD EPYC, Intel Xeon).", "single points of a free atom or molecule in VASP, in several spin states (r²SCAN) (1 atoms): 45 s on 16 vCPUs (AMD EPYC).", "a leg of a r²SCAN trajectory in VASP, 14 runs (78 atoms): 2,733 to 15,955 s each on 32 vCPUs (AMD EPYC, Intel Xeon).", "single points in VASP (r²SCAN, r²SCAN+rVV10, PBEsol, RPBE), 2 runs (77 to 78 atoms): 427 to 2,398 s each on 32 vCPUs (AMD EPYC, Intel Xeon).", "single points of a free atom or molecule in VASP, in several spin states (r²SCAN, r²SCAN+rVV10, PBEsol, RPBE) (1 atoms): 59 s on 16 vCPUs (AMD EPYC).", "r²SCAN single point in VASP, with Bader's charges by critic2 (78 atoms): 245 s on 32 vCPUs (AMD EPYC)."]}